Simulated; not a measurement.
{"formula": "LaErS3", "space_group": "P2_1/m", "property": "Bader charges", "method": {"name": "r²SCAN, with Bader's analysis of the density", "program": "our DFT code", "known_error": "In our tests on ten compounds of lanthanides with 4f in the core, our DFT code's charge on the lanthanide was 0.03 to 0.08 e higher than VASP's, and no other element's differed by more."}, "notes": ["Sites are numbered by element in the order of the structure's list, and are given only where an element's atoms differ by 0.05 e or more.", "A Bader charge is not an oxidation state: in a salt it's usually smaller, and in an alloy it also counts how the atoms share the space.", "Our own script averages the atoms' charges, and gives any maximum of the density on a bond between two like atoms of a non-metal or metalloid to those atoms.", "The remaining notes are on the crystal's structure and ground state.", "Er is calculated as trivalent, with its 4f electrons held in the core, so their moment and levels are left out. Its PAW file is pslibrary's, regenerated with an added f projector that was set by agreement with VASP."], "structure": {"cell": {"a": 11.081, "b": 4.005, "c": 21.63, "beta": 101.28}, "sites": [["La", "2e", 0.0913, 0.25, 0.3651], ["La", "2e", 0.1999, 0.25, 0.0362], ["La", "2e", 0.3096, 0.25, 0.2337], ["La", "2e", 0.6987, 0.25, 0.2659], ["Er", "2e", 0.0286, 0.25, 0.8499], ["Er", "2e", 0.1815, 0.25, 0.5465], ["Er", "2e", 0.447, 0.25, 0.9167], ["Er", "2e", 0.5221, 0.25, 0.587], ["S", "2e", 0.0358, 0.25, 0.2296], ["S", "2e", 0.1251, 0.25, 0.6622], ["S", "2e", 0.2538, 0.25, 0.8252], ["S", "2e", 0.3653, 0.25, 0.4647], ["S", "2e", 0.4556, 0.25, 0.1343], ["S", "2e", 0.4926, 0.25, 0.7193], ["S", "2e", 0.6422, 0.25, 0.0138], ["S", "2e", 0.6571, 0.25, 0.4021], ["S", "2e", 0.7469, 0.25, 0.6721], ["S", "2e", 0.7951, 0.25, 0.8648], ["S", "2e", 0.9133, 0.25, 0.5347], ["S", "2e", 0.9424, 0.25, 0.0575]], "relaxed_in": "r²SCAN", "starting_structure": "a calculated one from the Materials Project"}, "values": {"mean_charges_e": {"La": 1.93, "Er": 1.97, "S": -1.3}, "charges_of_unlike_sites_e": {"S1": -1.27, "S2": -1.3, "S3": -1.31, "S4": -1.32, "S5": -1.28, "S6": -1.28, "S7": -1.34, "S8": -1.33, "S9": -1.28, "S10": -1.29, "S11": -1.31, "S12": -1.32}, "mean_basin_volumes_Å3": {"La": 20.5, "Er": 14.9, "S": 27.4}}, "ground_state": {"method": "r²SCAN", "program": "our DFT code", "energy_above_hull_meV_per_atom": 0, "magnetic_order_without_4f_moments": "none"}, "notes_on_the_results": {"notes": ["The remaining notes are on the crystal's structure and ground state.", "At its size, the gap in r²SCAN is typically 20 to 40% too narrow, by our tests, and can be under half the real one."]}, "run_times": {"this_property": ["Our DFT code, r²SCAN single point with Bader charges (40 atoms, 48 k-points): 56 s on 16 vCPUs (AMD EPYC)."]}}